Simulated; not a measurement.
{"subject": "Diffusion of one Al adatom on Rh(100)", "series": ["Adatoms on Rh(100), in which the adatom changes", "Al adatoms on metals' fcc (100) faces, in which the substrate's metal changes"], "substrate": "The cell has Rh₈₀ and one adatom, in 10.71 × 10.71 Å at 90°, and is 23.1 Å high. It was cut from the fcc crystal (a = 3.788 Å in r²SCAN+rVV10), with close-packed rows along x, and its lowest 32 atoms are held. The clean slab was relaxed in each semilocal method, also from one random shake, which found nothing lower by over 0.02 eV. No other reconstruction was tried, whatever the real face does.", "method": {"r²SCAN+rVV10": "Plane-wave PAW in the DFT code, with a cutoff of 450 eV (the middle of a smooth one), 3 × 3 k-points centred on Γ, Gaussian smearing of 0.15 eV extrapolated to zero, and a dipole correction. Sites and saddles were run without spin, unless a test of each found a lower magnetic state. Each site and saddle is converged to 0.03 eV/Å on DFT's own forces, and each saddle's DFT curvature along its path is negative or nearly zero, unless a doubt says otherwise. Forces had an SCF tolerance of 1e-6 eV an atom, which is looser than the default. Each energy had the default, and the program's search for lower electronic states.", "PBEsol": "Converged in the same way at its own lattice constant (-0.2%), with a cutoff of 420 eV. Its points began at r²SCAN+rVV10's, and it had no search of its own for other sites or paths.", "RPBE": "Converged in the same way at its own lattice constant (+1.7%), with a cutoff of 420 eV. Its points began at r²SCAN+rVV10's, and it had no search of its own for other sites or paths.", "search": "The learned potential PET-MAD-S v1.6.0, corrected to this case's 14 r²SCAN+rVV10 points, proposed the structures. From 5 unlike places it found 1 site and traced 1 path between sites, and 2 exchanges with one surface atom, of which DFT followed the lowest if it came within about 0.6 eV of the hops. Every energy here is DFT's, but which sites a saddle joins, and the stability of each point in other directions, rest on that corrected potential.", "left_out": "The energies have no zero-point or thermal part, and no spin–orbit coupling. The cell is neutral, and the surface has no defects but those named."}, "known_errors": ["Against 87 measured barriers on flat faces, mostly of metals, r²SCAN+rVV10's median error is 26% (0.08 eV), more often too high than too low, which misses our mark of 20%. Between cases that share an adatom or a substrate and differ by over 0.1 eV, it has the right order in 169 of 186 pairs, with a mean error of 47% of the mean difference. The measurements have errors too, and those of different laboratories sometimes differ severalfold. On the 67 that all three have, the median errors are 25% in r²SCAN+rVV10, 26% in PBEsol and 19% in RPBE.", "Against 26 measured adsorption energies of metal atoms, nearly all on metals, r²SCAN+rVV10's median error is 26% (0.53 eV; always guessing the measured median gives 15%), and it binds too strongly in 21. That misses our mark of 10%.", "A harder search from other starts, begun on another potential, was made for 24 random cases of this sort. It changed none of 31 barriers by over 0.03 eV, and 2 more had a value in only one of the searches. Rearranged structures are only met by chance, and it met one over 0.1 eV below the usual search's lowest in 1 of those cases. In one its lowest site was 1.6 eV (20%) higher.", "In 15 random cases on flat metals, two more layers with a finer k-mesh and more vacuum changed barriers by a mean of 0.01 eV (2% of their mean size) and at most 0.03 eV, and adsorption energies by a mean of 0.04 eV (1% or less of their mean size) and at most 0.14 eV. In 1 case the larger cell gave no barrier. In one more the two cells' lowest sites were unlike structures, 2.8 eV apart.", "In 11 random cases on flat metals, a wider cell changed barriers by a mean of 0.01 eV (3% of their mean size) and at most 0.07 eV, and adsorption energies by a mean of 0.04 eV (1% of their mean size) and at most 0.11 eV. In one more the two cells' lowest sites were unlike structures, 1.1 eV apart."], "meanings": "An adsorption energy is from the clean slab and the free atom, and is negative where the atom binds. A barrier for hopping is the highest saddle on the lowest route that was found from the adatom's lowest site to a copy of it, less that site's energy. A structure counts as rearranged, and not as a site, if an atom of the slab has left its place, or if the adatom lies over 2 Å below where it would touch the slab from above (by covalent radii). In an exchange the adatom takes a surface atom's place, and that atom becomes the adatom. Its barrier also counts from the lowest site.", "doubts": ["Some of these results are doubtful; see the notes after them."], "energies_eV": {"barrier for hopping, in the easiest direction": {"r²SCAN+rVV10": 1.031, "PBEsol": 1.006, "RPBE": 0.925}, "barrier for exchange with a surface atom": {"r²SCAN+rVV10": 1.315, "PBEsol": 1.448, "RPBE": 1.105}, "adsorption energy": {"r²SCAN+rVV10": -5.533, "PBEsol": -5.497, "RPBE": -4.635}}, "agreement_between_methods": ["The barrier for hopping spans 0.106 eV among these 3 methods, or 11% of their mean size.", "The adsorption energy spans 0.898 eV among these 3 methods, or 17% of their mean size.", "Of the easiest hop and exchange, the easiest hop is lower in r²SCAN+rVV10, PBEsol and RPBE.", "They agree on the sign of each energy that more than one of them gives."], "rates_per_second": {"about": "At 25, 100, 250 and 400 °C, for crossing one copy of that saddle from the site that its barrier counts from, by transition-state theory with no tunnelling or recrossing. Every method takes r²SCAN+rVV10's prefactors, which treat the adatom alone, on a held slab, as a quantum harmonic oscillator. The prefactors haven't been checked against measurements, and an error of 0.1 eV in a barrier changes a rate 49-fold at 25 °C and 5.6-fold at 400 °C.", "hopping, in the easiest direction": {"prefactor": "8.4e12, 8.2e12, 8.1e12, 8.0e12 (from vibrations of 7.2, 7.2 and 8.7 THz at the site, and 6.2 and 9.3 THz across the saddle)", "r²SCAN+rVV10": "3.1e-5, 9.8e-2, 9.4e2, 1.5e5", "PBEsol": "8.3e-5, 2.1e-1, 1.6e3, 2.4e5", "RPBE": "1.9e-3, 2.6e0, 9.9e3, 9.5e5", "fastest_over_slowest": "62, 27, 10, 6.2"}, "exchange with a surface atom": {"prefactor": "8.4e12, 8.2e12, 8.1e12, 8.0e12 (assumed to be that for hopping in the easiest direction, so these rates may be tenfold off or more)", "r²SCAN+rVV10": "5.0e-10, 1.4e-5, 1.7e0, 1.1e3", "PBEsol": "2.8e-12, 2.3e-7, 9.1e-2, 1.2e2", "RPBE": "1.8e-6, 9.8e-3, 1.8e2, 4.3e4", "fastest_over_slowest": "6.3e5, 4.3e4, 2.0e3, 3.7e2"}}, "routes_in_r²SCAN+rVV10": {"barrier for hopping, in the easiest direction": "Routes of this height span the whole plane. On the corrected potential one of them has 1 move, of 2.7 Å, and advances by (0.0, 2.7) Å.", "barrier for exchange with a surface atom": "On the corrected potential the Rh atom that is pushed out ends 3.6 Å from where the adatom was."}, "sites_and_saddles_in_r²SCAN+rVV10": {"lowest site": {"place": "a fourfold hollow", "nearest_neighbours_A": "4 Rh at 2.44", "height_over_the_clean_slab's_outermost_atom_A": 1.5, "most_displaced_atom_of_the_slab": "Rh, by 0.07 Å", "adatom's_Bader_charge_e": 1.48, "adatom's_Hirshfeld_moment_muB": 0.0, "change_in_the_work_function_eV": -0.24, "atoms_around_the_adatom_A": "Al 0.00 0.00 0.00; Rh -1.38 -1.38 -1.46; Rh -1.38 1.38 -1.46; Rh 1.38 1.38 -1.46; Rh 1.38 -1.38 -1.46; Rh 0.00 0.00 -3.27"}, "saddle of the hop": {"energy_over_the_lowest_site_eV": 1.031, "place": "a bridge", "nearest_neighbours_A": "2 Rh at 2.34", "height_over_the_clean_slab's_outermost_atom_A": 1.89, "most_displaced_atom_of_the_slab": "Rh, by 0.05 Å", "adatom's_Bader_charge_e": 1.15, "adatom's_Hirshfeld_moment_muB": 0.0, "change_in_the_work_function_eV": -0.33, "adatom's_rough_share_of_the_motion_along_the_path": 0.98, "atoms_around_the_adatom_A": "Al 0.00 0.00 0.00; Rh -1.39 0.00 -1.88; Rh 1.39 0.00 -1.88; Rh 1.34 -2.68 -1.88; Rh -1.34 -2.68 -1.88; Rh 1.34 2.68 -1.88; Rh -1.34 2.68 -1.88; Rh 0.00 -1.34 -3.70; Rh 0.00 1.35 -3.70"}, "saddle of the exchange": {"energy_over_the_lowest_site_eV": 1.315, "nearest_neighbours_A": "2 Rh at 2.35, 1 Rh at 2.38, 1 Rh at 2.62, 1 Rh at 2.79", "height_over_the_clean_slab's_outermost_atom_A": 1.02, "most_displaced_atom_of_the_slab": "Rh, by 1.49 Å, with its neighbours 1 Al at 2.38, 2 Rh at 2.42 Å", "adatom's_Bader_charge_e": 1.71, "adatom's_Hirshfeld_moment_muB": 0.01, "cell's_moment_muB": 2.09, "change_in_the_work_function_eV": -0.12, "adatom's_rough_share_of_the_motion_along_the_path": 0.38, "atoms_around_the_adatom_A": "Al 0.00 0.00 0.00; Rh 1.85 -1.05 -0.99; Rh -1.05 1.85 -0.99; Rh -1.68 -1.68 0.05; Rh 1.72 1.72 -0.97; Rh 0.36 0.36 -2.75; Rh 0.39 -2.29 -2.80; Rh -2.29 0.39 -2.80; Rh -0.91 -3.71 -1.01; Rh -3.71 -0.91 -1.01; Rh 3.05 0.38 -2.83; Rh 0.38 3.05 -2.83; Rh 1.76 -3.66 -1.04; Rh -3.66 1.76 -1.04"}, "end of the exchange": {"nearest_neighbours_A": "1 Rh at 2.40, 1 Rh at 2.59, 2 Rh at 2.63, 2 Rh at 2.64, 1 Rh at 2.73, 2 Rh at 2.78", "height_over_the_clean_slab's_outermost_atom_A": 0.06, "most_displaced_atom_of_the_slab": "Rh, by 2.36 Å, with its neighbours 1 Al at 2.40, 2 Rh at 2.48, 1 Rh at 2.62 Å", "place": "in the place of the atom that it pushed out", "adatom's_Bader_charge_e": 1.92, "adatom's_Hirshfeld_moment_muB": 0.0, "change_in_the_work_function_eV": -0.29, "atoms_around_the_adatom_A": "Al 0.00 0.00 0.00; Rh -1.30 -1.30 1.55; Rh 1.27 1.27 -1.87; Rh 1.25 -1.41 -1.84; Rh -1.41 1.25 -1.84; Rh 2.64 -0.06 -0.04; Rh -0.06 2.64 -0.04; Rh -1.41 -1.41 -1.87; Rh -0.08 -2.78 -0.02; Rh -2.78 -0.08 -0.02; Rh 2.61 2.61 -0.06; Rh -0.07 -0.07 -3.77; Rh 2.61 -2.77 -0.06; Rh -2.77 2.61 -0.06; Rh -2.77 -2.77 -0.03"}}, "clean_surface": {"work_function_eV": {"r²SCAN+rVV10": 5.21, "PBEsol": 5.24, "RPBE": 4.9}, "top_layer's_d_band_centre_from_the_Fermi_level_eV": {"r²SCAN+rVV10": {"Rh": -1.83}}}, "free_atom": {"moment_muB": {"r²SCAN+rVV10": 1.0, "PBEsol": 1.0, "RPBE": 1.0}}, "notes_on_the_results": {"doubts": ["For the lowest site, saddle of the hop, end of the exchange and clean slab, the program warned in r²SCAN+rVV10 that it couldn't rule out a lower magnetic state.", "For the saddle of the exchange, the program warned in r²SCAN+rVV10 that it couldn't confirm the electronic state as the lowest."]}, "run_times": ["r²SCAN+rVV10 relaxation of a bulk metal in the DFT code (1 atoms): 9 s on 8 vCPUs (AMD EPYC).", "r²SCAN+rVV10 relaxation of a clean slab (80 atoms): 1,579 s on 16 vCPUs (AMD EPYC).", "search for sites and paths on the learned potential PET-MAD-S v1.6.0 (81 atoms): 144 s on 8 vCPUs (AMD EPYC).", "r²SCAN+rVV10 single points that steer the search in the DFT code, 2 runs (81 atoms): 11 to 17 s each on one H100.", "search for sites and paths on the learned potential PET-MAD-S v1.6.0, corrected to the DFT points so far, 2 runs (81 atoms): 184 to 207 s each on 8 vCPUs (AMD EPYC, Intel Xeon).", "r²SCAN+rVV10 points that settle a minimum, and its search for lower states, in the DFT code, 2 runs (81 atoms): 110 to 130 s each on one H100.", "r²SCAN+rVV10 points that settle a saddle, and its search for lower states, in the DFT code, 2 runs (81 atoms): 124 to 220 s each on one H100.", "r²SCAN+rVV10 single point of a clean slab, with the search for lower states, in the DFT code (80 atoms): 1,683 s on 16 vCPUs (AMD EPYC).", "r²SCAN+rVV10 states of a free atom in the DFT code (1 atoms): 222 s on 8 vCPUs (AMD EPYC).", "r²SCAN+rVV10 single points for the adatom's vibrations in the DFT code, 2 runs (81 atoms): 25 to 27 s each on one H100.", "PBEsol relaxation of a bulk metal in the DFT code (1 atoms): 8 s on 8 vCPUs (AMD EPYC).", "PBEsol relaxation of a clean slab, 2 runs (80 atoms): 23 to 301 s each on 16 vCPUs (AMD EPYC).", "PBEsol single point of a clean slab, with the search for lower states, in the DFT code (80 atoms): 259 s on 16 vCPUs (AMD EPYC).", "PBEsol states of a free atom in the DFT code (1 atoms): 65 s on 8 vCPUs (AMD EPYC).", "PBEsol points that settle a minimum, and its search for lower states, in the DFT code (81 atoms): 55 s on one H100.", "PBEsol points that settle a saddle, and its search for lower states, in the DFT code, 2 runs (81 atoms): 32 to 33 s each on one H100.", "RPBE relaxation of a bulk metal in the DFT code (1 atoms): 8 s on 8 vCPUs (AMD EPYC).", "RPBE relaxation of a clean slab, 2 runs (80 atoms): 21 to 274 s each on 16 vCPUs (AMD EPYC).", "RPBE single point of a clean slab, with the search for lower states, in the DFT code (80 atoms): 300 s on 16 vCPUs (AMD EPYC).", "RPBE states of a free atom in the DFT code (1 atoms): 41 s on 8 vCPUs (AMD EPYC).", "RPBE points that settle a minimum, and its search for lower states, in the DFT code (81 atoms): 34 s on one H100.", "RPBE points that settle a saddle, and its search for lower states, in the DFT code, 2 runs (81 atoms): 40 to 49 s each on one H100."]}